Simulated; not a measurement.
{"formula": "TlAgF5", "space_group": "Immm", "property": "refractive index and optical absorption", "method": {"name": "r²SCAN by independent particles, moved to HSE06's gap, without excitons, local fields, phonons or spin–orbit coupling", "program": "dft", "known_error": "We have no test on magnets, and in our tests on 54 other crystals with direct gaps over 1.2 eV, it missed the refractive index measured below the gap by 3% on average."}, "notes": ["The onsets share the error of HSE06's gap. We have no test on such magnets, and in our tests on 44 magnetic insulators of 3d metals HSE06 missed the measured gap by 0.7 eV on average.", "The remaining notes are on the crystal's structure and ground state.", "r²SCAN can choose the wrong magnetic order, or give one to a crystal that really has none."], "caution": "Some of these results are doubtful; see the notes after them.", "values": {"refractive_index_at_long_wavelengths": 1.77, "electronic_permittivity": 3.13, "refractive_index_at_589_nm": 1.94, "refractive_index_at_589_nm_by_polarisation": {"along a": 1.97, "along b": 1.73, "along c": 2.1}, "birefringence_at_long_wavelengths": 0.249, "birefringence_at_589_nm": 0.378, "abbe_number": null, "onset_of_direct_absorption_at_1_per_μm_eV": 2.73, "onset_above_band_gap_eV": 0.46, "onset_of_direct_absorption_at_10_per_μm_eV": 2.76, "direct_absorption_at_589_nm_per_μm": 0, "efficiency_of_an_ideal_solar_cell_0.5_μm_thick_by_direct_absorption_percent": 6.8}, "structure": {"cell": {"a": 4.243, "b": 6.747, "c": 8.41}, "sites": [["Tl", "2a", 0, 0, 0], ["Ag", "2c", 0.5, 0.5, 0], ["F", "2b", 0, 0.5, 0.5], ["F", "4g", 0, 0.3134, 0], ["F", "4i", 0, 0, 0.2611]], "relaxed_in": "r²SCAN", "starting_structure": "a calculated one from the Alexandria database"}, "ground_state": {"method": "r²SCAN", "program": "dft", "energy_above_hull_meV_per_atom": 103, "magnetic_order": "antiferromagnetic"}, "notes_on_the_results": {"notes": ["Every transition is moved up by 1.63 eV, which makes the least direct gap 2.61 eV, as in HSE06. The band gap in HSE06 is 2.28 eV, and without phonons nothing is absorbed between the two.", "The transition across r²SCAN's least direct gap is forbidden or nearly so: its Kane energy 2|p|²/m is under 0.01 eV. The first transition at that point whose mean Kane energy is 1 eV or more lies 1.87 eV higher.", "The polarisations' onsets lie close together: their spread, from where one reaches 1 per μm to where all do, is 0.02 eV.", "Up to 10 eV, the mean ε₂, smoothed by 0.1 eV, has peaks of 5.4 at 2.8 eV and 2.5 at 4.6 eV.", "The mean index rises by 0.3410 from 656 to 486 nm, for an Abbe number of 2.8, which doesn't count, since the crystal absorbs at or near those wavelengths.", "Sunlight (AM1.5G) offers 9.3 mA/cm² above the band gap of 2.28 eV, of which a film 500 nm thick on a mirror, with no reflection at its front, absorbs 3.8 by direct transitions. With only the radiative loss of a perfect absorber with that gap, a film's efficiency would be 6.8%. With so indirect a gap a real film also absorbs with a phonon's help, as silicon does, and could be far more efficient. That is as uncertain as the absorption near the edge.", "The shift exceeds the gap that it corrects, so the strength of the absorption near the edge is uncertain. Where that absorption is strong, the index is uncertain too, even at long wavelengths. In a magnet one shift for all transitions is crude, and those within an ion's own shell, which colour many such crystals, are missing. If p, d or f levels of Tl form a band edge, spin–orbit coupling mixes them, which can brighten a weak or forbidden transition, though not one that parity forbids.", "The order of its spins splits polarisations that the given structure makes alike, so the spread of the onsets is unsure, and the birefringence may owe something to that order.", "The remaining notes are on the crystal's structure and ground state.", "Without a U, the gap in r²SCAN of a compound with moments on an open d shell can be several times too narrow."]}, "run_times": {"this_property": ["HSE06 single point with band energies (14 atoms, 32 k-points, bands at 7 k-points, spin-polarised): 54 s on 16 vCPUs (Intel Xeon).", "r²SCAN single point with independent-particle optics (14 atoms, 189 k-points, 116 bands, k·p interpolation between the k-points, spin-polarised): 52 s on 16 vCPUs (Intel Xeon).", "r²SCAN single point with independent-particle optics (14 atoms, 189 k-points, 1 k-point for the optics, 20 empty bands, spin-polarised): 47 s on 16 vCPUs (Intel Xeon).", "Together these used 41 vCPU-minutes."]}}